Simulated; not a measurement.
{"material": "Cd(0001) on YAlO₃(010) (orthorhombic perovskite structure)", "family": "metal films on oxides and halides", "design": {"metal": "Cd(0001)", "substrate": "YAlO3(010)"}, "interface": "Cd(0001) on YAlO₃(010) (orthorhombic perovskite structure)", "metal_structure": "hcp", "model": "A clean film on a clean face, at 0 K. It is strained to a common cell with at least six of its atoms to a layer, and never to a smaller one or a multiple of that, even where the two lattices match, so it usually meets the face at many different sites. The work of adhesion is the work to part them, or twice the metal's surface energy if that is less. The contact angle follows from it by the Young–Dupré equation.", "method": "r²SCAN+rVV10 with PAW at 450 eV, in the DFT code. The learned potential PET-MAD searched for the face's reconstruction and the film's placing, and DFT relaxed the lowest that it found, with the ceramic's lower half held and the film's outer layers rigid. There is no dipole correction. The ceramic's surface energy is that of the lowest reconstruction that PET-MAD found in short searches of the face's smallest cell and of larger ones, by r²SCAN+rVV10, with its own PAW datasets and a smooth cutoff centred on 540 eV. It was relaxed on the slab's top, and the underside's share was taken off, so that the value is for a slab with it on both faces. A longer search might lower it. Each material's crystal, the ceramic's surface energy, the metal's and an insulator's band edges were calculated once beforehand, and aren't among this design's timed runs. The crystals and edges are from the DFT code, and a surface energy whose method isn't given above is from the DFT code.", "check_against_measurements": {"summary": "The work of adhesion was compared with published wetting, mostly read at second hand (Harding 1970, Ogino 1973, Li 1992, Gladkikh 2015, and others). Nearly all is of liquid drops, whose works were divided by 0.78, the median ratio of the liquids' measured tensions to the calculated surface energies. On 46 pairs, changes were 0.73 J/m² off, against 0.84 for predicting none, but changes of substrate alone were no better than predicting none, and Fe, Co and Ni on silica came out about 1 J/m² too low. So the least change is supported only for a change of metal. A single contact angle, fitted to all pairs, does better, at 0.60. Pairs that reacted in the laboratory were left out, though some are allowed here, such as Ti on MgO. The angle was not scored, and the height and the barrier are unchecked. Three pairs that were found later, on Y₂O₃ and BaTiO₃, were missed by 0.4 to 0.6 J/m², and leave those figures nearly as they are. Only 16 of the listed crystals were compared, so the rest are unchecked, as are films of Sb, Bi and compounds.", "properties": {"work of adhesion": {"bar": "missed, with an error in a change of 0.73 J/m² where at most 0.45 was allowed, and 73% of signs right where 80% were needed", "least_change_taken_as_resolved": "0.8 J/m²"}}, "failed": {"a work of adhesion's change between two substrates": "an error in a change of 0.68 J/m², against a bar of 0.45 and 0.60 for predicting no change"}}, "warnings": ["This face is polar, so half of its outermost plane was moved to the slab's other side. A real one may be compensated otherwise."], "caution": "Some of these results are doubtful; see the notes after them.", "work_of_adhesion_J_per_m2": null, "work_to_part_J_per_m2": null, "work_to_part_before_sides_relax_J_per_m2": null, "work_to_part_by_PET_MAD_J_per_m2": null, "given_back_as_sides_relax_J_per_m2": null, "contact_angle_degrees": null, "metal_surface_energy_J_per_m2": 0.46, "ceramic_surface_energy_mean_of_both_faces_J_per_m2": 1.95, "first_layer_above_highest_ceramic_atom_angstrom": null, "first_layer_to_nearest_ceramic_atom": null, "in_the_top_angstrom_of_a_cell_of_the_bare_face": "2 O and 1 Al, for the reconstruction under the film", "area_angstrom2": 82.3, "film_principal_strains": [0.0445, 0.0327], "angle_as_laid_between_film_shortest_in_plane_bond_and_face_shortest_repeat_degrees": 0.0, "k_mesh": [5, 2, 1], "electron_barrier_with_HSE06_edges_eV": null, "ceramic_HSE06_gap_on_its_mesh_eV": 7.38, "barrier_range_over_the_middle_atoms_eV": null, "barrier_definition": "The bulk's HSE06 conduction edge, lined up on the electrostatic potential at the slab's middle atoms, less the slab's r²SCAN+rVV10 Fermi level. The range is the span of those atoms' line-ups. That span is between single sites of a thin, relaxed slab, and isn't the mean's error. In 173 test designs the innermost atoms alone moved the mean by at most about 0.25 eV.", "bulk_HSE06_and_r2SCAN_edges_seconds_on_16_CPUs": 37, "crystals": ["YAlO₃ is indexed in Pnma, with a = 5.310 Å, b = 7.362 Å, c = 5.168 Å, as DFT relaxed it. It started from the Materials Project's entry mp-3792, which PET-MAD relaxed first."], "structure_relaxed_by_PET_MAD": {"cell_angstrom": [[0.0, 5.31, 0.0], [-15.505, 0.0, 0.0], [0.0, 0.0, 36.142]], "elements": ["Al", "Al", "Al", "O", "O", "O", "O", "O", "O", "Y", "Y", "Y", "Y", "Y", "Y", "O", "O", "O", "O", "O", "O", "O", "O", "O", "O", "O", "O", "Al", "Al", "Al", "Al", "Al", "Al", "O", "O", "O", "O", "O", "O", "Y", "Y", "Y", "Y", "Y", "Y", "O", "O", "O", "O", "O", "O", "O", "O", "O", "O", "O", "O", "Al", "Al", "Al", "Al", "Al", "Al", "O", "O", "O", "O", "O", "O", "Y", "Y", "Y", "Y", "Y", "Y", "O", "O", "O", "O", "O", "O", "O", "O", "O", "O", "O", "O", "Al", "Al", "Al", "Al", "Al", "Al", "O", "O", "O", "O", "O", "O", "Y", "Y", "Y", "Y", "Y", "Y", "O", "O", "O", "O", "O", "O", "O", "O", "O", "O", "O", "O", "Al", "Al", "Al", "Cd", "Cd", "Cd", "Cd", "Cd", "Cd", "Cd", "Cd", "Cd", "Cd", "Cd", "Cd", "Cd", "Cd", "Cd", "Cd", "Cd", "Cd", "Cd", "Cd", "Cd", "Cd", "Cd", "Cd", "Cd", "Cd", "Cd", "Cd", "Cd", "Cd", "Cd", "Cd", "Cd", "Cd", "Cd", "Cd", "Cd", "Cd", "Cd", "Cd"], "positions_angstrom": [[-7.476, 2.301, 5.73], [-2.308, 2.301, 5.73], [-12.645, 2.301, 5.73], [-7.726, 0.68, 5.5], [-2.558, 0.68, 5.5], [-12.894, 0.68, 5.5], [-6.074, 3.211, 5.828], [-0.906, 3.211, 5.828], [-11.243, 3.211, 5.828], [-7.723, 5.021, 7.372], [-2.554, 5.021, 7.372], [-12.891, 5.021, 7.372], [-5.159, 2.385, 7.584], [-15.496, 2.385, 7.584], [-10.327, 2.385, 7.584], [-9.908, 0.174, 7.537], [-4.74, 0.174, 7.537], [-15.077, 0.174, 7.537], [-8.218, 2.796, 7.29], [-3.049, 2.796, 7.29], [-13.386, 2.796, 7.29], [-6.272, 3.738, 9.005], [-1.104, 3.738, 9.005], [-11.44, 3.738, 9.005], [-6.75, 1.106, 8.958], [-1.581, 1.106, 8.958], [-11.918, 1.106, 8.958], [-7.742, 2.661, 9.37], [-2.574, 2.661, 9.37], [-12.911, 2.661, 9.37], [-10.352, 5.302, 9.292], [-5.183, 5.302, 9.292], [-0.015, 5.302, 9.292], [-8.843, 4.165, 9.636], [-3.675, 4.165, 9.636], [-14.012, 4.165, 9.636], [-9.265, 1.573, 9.689], [-4.096, 1.573, 9.689], [-14.433, 1.573, 9.689], [-10.275, 2.936, 11.189], [-5.107, 2.936, 11.189], [-15.444, 2.936, 11.189], [-7.829, 0.27, 11.145], [-2.66, 0.27, 11.145], [-12.997, 0.27, 11.145], [-7.311, 2.537, 11.182], [-2.142, 2.537, 11.182], [-12.479, 2.537, 11.182], [-5.605, 5.204, 11.152], [-0.437, 5.204, 11.152], [-10.774, 5.204, 11.152], [-9.27, 1.557, 12.687], [-4.102, 1.557, 12.687], [-14.438, 1.557, 12.687], [-8.82, 4.212, 12.687], [-3.651, 4.212, 12.687], [-13.988, 4.212, 12.687], [-10.337, 0.0, 13.01], [-5.168, 0.0, 13.01], [0.0, 0.0, 13.01], [-7.753, 2.655, 13.01], [-2.584, 2.655, 13.01], [-12.921, 2.655, 13.01], [-6.684, 1.104, 13.347], [-1.515, 1.102, 13.348], [-11.852, 1.103, 13.346], [-6.235, 3.759, 13.344], [-1.066, 3.758, 13.345], [-11.403, 3.759, 13.345], [-7.688, 5.04, 14.855], [-2.524, 5.038, 14.856], [-12.859, 5.038, 14.854], [-5.229, 2.382, 14.86], [-0.062, 2.381, 14.86], [-10.4, 2.384, 14.859], [-9.895, 0.123, 14.863], [-4.731, 0.119, 14.863], [-15.066, 0.118, 14.862], [-8.192, 2.783, 14.882], [-3.018, 2.778, 14.882], [-13.354, 2.778, 14.881], [-6.236, 3.774, 16.364], [-1.066, 3.771, 16.371], [-11.403, 3.779, 16.369], [-6.686, 1.097, 16.362], [-1.514, 1.089, 16.365], [-11.852, 1.091, 16.361], [-7.724, 2.667, 16.742], [-2.551, 2.657, 16.745], [-12.884, 2.659, 16.743], [-10.359, 5.312, 16.695], [-5.199, 5.308, 16.7], [-15.531, 5.304, 16.695], [-8.846, 4.232, 17.083], [-3.68, 4.22, 17.079], [-14.017, 4.218, 17.08], [-9.288, 1.551, 17.062], [-4.115, 1.542, 17.055], [-14.451, 1.539, 17.057], [-10.226, 2.945, 18.578], [-5.07, 2.932, 18.563], [-15.391, 2.927, 18.57], [-7.897, 0.346, 18.594], [-2.729, 0.321, 18.586], [-13.051, 0.322, 18.576], [-7.232, 2.508, 18.546], [-2.049, 2.493, 18.551], [-12.383, 2.497, 18.541], [-5.756, 5.165, 18.673], [-0.579, 5.159, 18.695], [-10.908, 5.176, 18.695], [-9.355, 1.584, 20.071], [-4.183, 1.538, 20.014], [-14.49, 1.535, 20.03], [-8.954, 4.274, 20.099], [-3.804, 4.239, 20.081], [-14.113, 4.228, 20.096], [-10.23, 0.129, 20.398], [-5.078, 0.104, 20.384], [-15.378, 0.095, 20.382], [-1.291, 0.792, 22.627], [-0.333, 3.514, 22.726], [-3.975, 1.166, 23.368], [-2.624, 2.745, 21.089], [-6.842, 0.657, 22.544], [-5.467, 3.565, 22.846], [-10.656, 3.259, 22.674], [-7.745, 2.82, 21.128], [-12.949, 2.709, 21.134], [-11.845, 5.809, 22.616], [-1.91, 2.061, 25.317], [-0.572, 4.766, 25.371], [-5.842, 2.0, 25.405], [-3.765, 4.345, 25.239], [-8.738, 1.938, 24.352], [-7.255, 4.638, 25.195], [-11.626, 1.856, 25.396], [-10.146, 4.597, 25.271], [1.28, 1.614, 24.061], [-13.198, 4.324, 24.992], [-0.834, 0.99, 27.857], [0.717, 3.645, 27.857], [-3.935, 0.99, 27.857], [-2.384, 3.645, 27.857], [-7.036, 0.99, 27.857], [-5.485, 3.645, 27.857], [-10.137, 0.99, 27.857], [-8.586, 3.645, 27.857], [-13.238, 0.99, 27.857], [-11.687, 3.645, 27.857], [-2.384, 1.875, 30.642], [-0.834, 4.53, 30.642], [-5.485, 1.875, 30.642], [-3.935, 4.53, 30.642], [-8.586, 1.875, 30.642], [-7.036, 4.53, 30.642], [-11.687, 1.875, 30.642], [-10.137, 4.53, 30.642], [0.717, 1.875, 30.642], [-13.238, 4.53, 30.642]]}, "structure_relaxed_by_DFT": {"cell_angstrom": [[0.0, 5.31, 0.0], [-15.505, 0.0, 0.0], [0.0, 0.0, 36.142]], "elements": ["Al", "Al", "Al", "O", "O", "O", "O", "O", "O", "Y", "Y", "Y", "Y", "Y", "Y", "O", "O", "O", "O", "O", "O", "O", "O", "O", "O", "O", "O", "Al", "Al", "Al", "Al", "Al", "Al", "O", "O", "O", "O", "O", "O", "Y", "Y", "Y", "Y", "Y", "Y", "O", "O", "O", "O", "O", "O", "O", "O", "O", "O", "O", "O", "Al", "Al", "Al", "Al", "Al", "Al", "O", "O", "O", "O", "O", "O", "Y", "Y", "Y", "Y", "Y", "Y", "O", "O", "O", "O", "O", "O", "O", "O", "O", "O", "O", "O", "Al", "Al", "Al", "Al", "Al", "Al", "O", "O", "O", "O", "O", "O", "Y", "Y", "Y", "Y", "Y", "Y", "O", "O", "O", "O", "O", "O", "O", "O", "O", "O", "O", "O", "Al", "Al", "Al", "Cd", "Cd", "Cd", "Cd", "Cd", "Cd", "Cd", "Cd", "Cd", "Cd", "Cd", "Cd", "Cd", "Cd", "Cd", "Cd", "Cd", "Cd", "Cd", "Cd", "Cd", "Cd", "Cd", "Cd", "Cd", "Cd", "Cd", "Cd", "Cd", "Cd", "Cd", "Cd", "Cd", "Cd", "Cd", "Cd", "Cd", "Cd", "Cd", "Cd"], "positions_angstrom": [[-7.476, 2.301, 5.73], [-2.308, 2.301, 5.73], [-12.645, 2.301, 5.73], [-7.726, 0.68, 5.5], [-2.558, 0.68, 5.5], [-12.894, 0.68, 5.5], [-6.074, 3.211, 5.828], [-0.906, 3.211, 5.828], [-11.243, 3.211, 5.828], [-7.723, 5.021, 7.372], [-2.554, 5.021, 7.372], [-12.891, 5.021, 7.372], [-5.159, 2.385, 7.584], [-15.496, 2.385, 7.584], [-10.327, 2.385, 7.584], [-9.908, 0.174, 7.537], [-4.74, 0.174, 7.537], [-15.077, 0.174, 7.537], [-8.218, 2.796, 7.29], [-3.049, 2.796, 7.29], [-13.386, 2.796, 7.29], [-6.272, 3.738, 9.005], [-1.104, 3.738, 9.005], [-11.44, 3.738, 9.005], [-6.75, 1.106, 8.958], [-1.581, 1.106, 8.958], [-11.918, 1.106, 8.958], [-7.742, 2.661, 9.37], [-2.574, 2.661, 9.37], [-12.911, 2.661, 9.37], [-10.352, 5.302, 9.292], [-5.183, 5.302, 9.292], [-0.015, 5.302, 9.292], [-8.843, 4.165, 9.636], [-3.675, 4.165, 9.636], [-14.012, 4.165, 9.636], [-9.265, 1.573, 9.689], [-4.096, 1.573, 9.689], [-14.433, 1.573, 9.689], [-10.275, 2.936, 11.189], [-5.107, 2.936, 11.189], [-15.444, 2.936, 11.189], [-7.829, 0.27, 11.145], [-2.66, 0.27, 11.145], [-12.997, 0.27, 11.145], [-7.311, 2.537, 11.182], [-2.142, 2.537, 11.182], [-12.479, 2.537, 11.182], [-5.605, 5.204, 11.152], [-0.437, 5.204, 11.152], [-10.774, 5.204, 11.152], [-9.27, 1.557, 12.687], [-4.102, 1.557, 12.687], [-14.438, 1.557, 12.687], [-8.82, 4.212, 12.687], [-3.651, 4.212, 12.687], [-13.988, 4.212, 12.687], [-10.337, 0.0, 13.01], [-5.168, 0.0, 13.01], [0.0, 0.0, 13.01], [-7.753, 2.655, 13.01], [-2.584, 2.655, 13.01], [-12.921, 2.655, 13.01], [-6.686, 1.096, 13.332], [-1.518, 1.096, 13.332], [-11.854, 1.095, 13.33], [-6.234, 3.752, 13.331], [-1.066, 3.751, 13.33], [-11.402, 3.752, 13.33], [-7.694, 5.033, 14.847], [-2.531, 5.032, 14.844], [-12.868, 5.031, 14.84], [-5.231, 2.375, 14.853], [-0.062, 2.374, 14.852], [-10.396, 2.374, 14.849], [-9.899, 0.108, 14.844], [-4.737, 0.106, 14.848], [-15.076, 0.104, 14.844], [-8.186, 2.768, 14.868], [-3.019, 2.766, 14.868], [-13.353, 2.764, 14.862], [-6.243, 3.767, 16.357], [-1.077, 3.766, 16.355], [-11.409, 3.77, 16.348], [-6.684, 1.088, 16.347], [-1.519, 1.084, 16.348], [-11.851, 1.079, 16.338], [-7.728, 2.655, 16.728], [-2.558, 2.653, 16.729], [-12.886, 2.65, 16.717], [-10.365, 5.298, 16.672], [-5.207, 5.3, 16.68], [-15.541, 5.297, 16.674], [-8.853, 4.219, 17.054], [-3.692, 4.21, 17.052], [-14.025, 4.208, 17.038], [-9.294, 1.535, 17.025], [-4.121, 1.532, 17.028], [-14.456, 1.528, 17.01], [-10.243, 2.92, 18.534], [-5.094, 2.916, 18.528], [-15.395, 2.911, 18.518], [-7.918, 0.33, 18.573], [-2.738, 0.313, 18.547], [-13.058, 0.31, 18.529], [-7.252, 2.49, 18.525], [-2.054, 2.489, 18.53], [-12.395, 2.483, 18.505], [-5.774, 5.154, 18.67], [-0.585, 5.152, 18.655], [-10.92, 5.152, 18.668], [-9.386, 1.531, 20.01], [-4.178, 1.516, 19.962], [-14.48, 1.502, 19.952], [-8.982, 4.237, 20.068], [-3.814, 4.224, 20.04], [-14.132, 4.207, 20.032], [-10.256, 0.086, 20.369], [-5.07, 0.093, 20.354], [-15.384, 0.082, 20.326], [-1.171, 0.861, 22.565], [-0.282, 3.56, 22.602], [-3.809, 1.301, 23.446], [-2.625, 2.718, 21.038], [-6.591, 0.783, 22.551], [-5.491, 3.544, 22.734], [-10.743, 3.305, 22.633], [-7.896, 2.751, 21.174], [-13.053, 2.686, 21.156], [-11.772, 5.896, 22.61], [-1.706, 2.191, 25.211], [-0.528, 4.837, 25.217], [-5.881, 2.013, 25.301], [-3.798, 4.32, 25.121], [-8.724, 1.97, 24.234], [-7.213, 4.647, 25.081], [-11.576, 1.908, 25.309], [-10.089, 4.638, 25.16], [1.304, 1.741, 24.094], [-13.12, 4.44, 24.972], [-0.828, 1.007, 27.708], [0.723, 3.662, 27.708], [-3.929, 1.007, 27.708], [-2.378, 3.662, 27.708], [-7.03, 1.007, 27.708], [-5.479, 3.662, 27.708], [-10.131, 1.007, 27.708], [-8.58, 3.662, 27.708], [-13.232, 1.007, 27.708], [-11.682, 3.662, 27.708], [-2.378, 1.892, 30.494], [-0.828, 4.547, 30.494], [-5.479, 1.892, 30.494], [-3.929, 4.547, 30.494], [-8.58, 1.892, 30.494], [-7.03, 4.547, 30.494], [-11.682, 1.892, 30.494], [-10.131, 4.547, 30.494], [0.723, 1.892, 30.494], [-13.232, 4.547, 30.494]]}, "notes_on_the_results": {"warnings": ["The first layer's atoms have moved sideways against one another by 1.2 Å in rms, so that layer has turned or rearranged under the rest of the film, and the results are for that structure.", "The first layer has been pulled out of shape. For 1 of its 10 Cd, the nearest atom of the film's other layers is 4.31 Å away, against 3.30 Å as it was laid. Parting the film just behind that layer wasn't calculated.", "The film wasn't laid on the reconstruction whose surface energy is given, but on a costlier one. On the lower one its height, its structure and any barrier could differ a good deal."], "why_null": "Values of work_of_adhesion_J_per_m2, work_to_part_J_per_m2, work_to_part_before_sides_relax_J_per_m2, work_to_part_by_PET_MAD_J_per_m2, given_back_as_sides_relax_J_per_m2, contact_angle_degrees, electron_barrier_with_HSE06_edges_eV, barrier_range_over_the_middle_atoms_eV, first_layer_above_highest_ceramic_atom_angstrom and first_layer_to_nearest_ceramic_atom that aren't known to be sound are left out."}, "run_times": ["search of a film's placings with PET-MAD (160 atoms): 333 s on 16 vCPUs (Intel Xeon).", "r²SCAN+rVV10 relaxation of a slab, 6 runs (40 to 160 atoms): 88 to 2,431 s each on 16 vCPUs (AMD EPYC, Intel Xeon).", "r²SCAN+rVV10 levels of a slab (160 atoms): 139 s on 16 vCPUs (AMD EPYC)."]}